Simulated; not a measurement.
{"formula": "CuMgMn3O8", "space_group": "C2/m", "property": "Bader charges", "method": {"name": "r²SCAN+U (U = 3 eV on Cu and 1.7 eV on Mn), with Bader's analysis of the density", "program": "our DFT code", "known_error": "In our tests on over 100 crystals, our DFT code's and VASP's mean charges of an element differed by 0.01 e in the median, and by about 0.3 e at most, in perchlorates, where our DFT code's match a calculation with all the electrons."}, "notes": ["Sites are numbered by element in the order of the structure's list, and are given only where an element's atoms differ by 0.05 e or more.", "A Bader charge is not an oxidation state: in a salt it's usually smaller, and in an alloy it also counts how the atoms share the space.", "Our own script averages the atoms' charges, and gives any maximum of the density on a bond between two like atoms of a non-metal or metalloid to those atoms.", "The remaining notes are on the crystal's structure and ground state.", "In our tests on ten oxides and oxychlorides of divalent Cu, the gap in r²SCAN with a U missed measured ones by 0.4 eV on average, and was from 1.0 too narrow to 0.4 too wide.", "r²SCAN+U can choose the wrong magnetic order, or give one to a crystal that really has none.", "Where Cu is beyond divalent, the gap and the moments can be false: r²SCAN with a U gave both to LaCuO₃, whose films are paramagnetic metals (Wang et al., arXiv:2504.07369, 2025).", "With a U, an order of the d orbitals can distort a crystal far more than it really does."], "caution": "The crystal's structure or ground state is in some doubt; see the notes after the results.", "values": {"mean_charges_e": {"Cu": 1.29, "Mg": 1.77, "Mn": 1.98, "O": -1.12}, "charges_of_unlike_sites_e": {"O1": -1.15, "O2": -1.01, "O3": -1.17}, "mean_basin_volumes_Å3": {"Cu": 8.9, "Mg": 4.8, "Mn": 6.7, "O": 13.6}}, "structure": {"cell": {"a": 9.867, "b": 5.857, "c": 5.975, "beta": 124.32}, "sites": [["Cu", "2a", 0, 0, 0], ["Mg", "2d", 0, 0.5, 0.5], ["Mn", "2b", 0, 0.5, 0], ["Mn", "4e", 0.25, 0.25, 0], ["O", "4i", 0.2397, 0, 0.1974], ["O", "4i", 0.2649, 0, 0.8032], ["O", "8j", 0.0189, 0.2773, 0.7874]], "relaxed_in": "r²SCAN+U (U = 3 eV on Cu and 1.7 eV on Mn)", "starting_structure": "a calculated one from the Materials Project"}, "ground_state": {"method": "r²SCAN+U", "program": "our DFT code", "energy_above_hull_meV_per_atom": 57, "magnetic_order": "ferrimagnetic", "kind_of_order_is_decided_in_this_method": false}, "notes_on_the_results": {"notes": ["The remaining notes are on the crystal's structure and ground state.", "The crystal's relaxation began in space group R-3m with 13 atoms in the primitive cell, and didn't keep that symmetry.", "The magnetic order is undecided, since the lowest states are too close to rank with confidence.", "The gap depends on the order: in r²SCAN+U and on the same k-points, another state, with opposed spins and no net moment, has a gap that is 0.17 eV wider."]}, "run_times": {"this_property": ["Our DFT code, r²SCAN+U single point with Bader charges (13 atoms, 294 k-points, spin-polarised): 35 s on 16 vCPUs (Intel Xeon)."]}}